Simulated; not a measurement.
{"formula": "Y2Nb2GeSi", "space_group": "P4mm", "property": "optical response and colour of a metal", "method": {"name": "r²SCAN", "program": "dft", "known_error": "In our tests on 21 metals, its reflectance near 633 nm missed the measured one by 4 percentage points in the median, but by 19 to 28 in copper, TiN and AuAl₂, and in an earlier test by 38 in VN."}, "notes": ["The spectrum is that of independent particles, without local fields or spin–orbit coupling. The free electrons' damping isn't calculated, but taken as 0.1 eV. The transitions between bands are smeared by 0.1 eV, and their lifetimes, which would smooth peaks and dips, are left out.", "A reflectance is a flat surface's at normal incidence, and the colour is that of its mirror reflection in daylight. They and ε are means over polarisations. The film is free-standing and has that mean ε, and the sunlight is AM1.5G. The sphere is far smaller than the wavelength, and a value for a range is a mean over photon energy.", "These are the figures of the magnetic order that is given, and can change much with that order. The plasma energy and colour can be far off if the moments are false.", "The lowest plasmon is taken as the first energy at which ε₁ rises through zero with an ε₂ under 2, or under 5 if that zero is sharp. The strongest peak of energy loss can lie far higher. Over 8 eV ε₁ often grazes zero, so the plasmon can be many eV wide, and another zero could have counted. Its energy hasn't been tested against measurement.", "The remaining notes are on the crystal's structure and ground state.", "r²SCAN can give a metal moments that are too large, or that the real one lacks, and can choose the wrong order."], "values": {"unscreened_plasma_energy_of_free_electrons_eV": 3.44, "least_unscreened_plasma_energy_over_polarisations_eV": 2.28, "polarisation_of_plasmon_and_onset": "across c", "lowest_plasmon_eV": 16.31, "interband_onset_eV": null, "reflectance_percent": {"450 nm": 55, "550 nm": 49, "633 nm": 48, "650 nm": 49}, "permittivity_at_633_nm": {"ε1": 7.5, "ε2": 19}, "interband_ε2": {"0.5 eV": 24, "0.75 eV": 17, "1 eV": 15, "1.25 eV": 17, "1.5 eV": 19, "2 eV": 18, "3 eV": 17, "5 eV": 8.0}, "colour_CIELAB": {"L*": 75, "a*": 0, "b*": -5, "C*": 5}, "sunlight_absorbed_by_an_opaque_piece_percent": 49, "daylight_through_a_10_nm_film_percent": 22, "width_of_hyperbolic_range_eV": 0.0, "absorption_of_a_small_sphere_in_water_um2_per_um3": {"400 to 700 nm": 12, "700 to 1350 nm": 4.9}, "mean_interband_ε2_from_800_to_2500_nm": 18}, "structure": {"cell": {"a": 4.006, "c": 7.868}, "sites": [["Y", "1a", 0, 0, 0], ["Y", "1b", 0.5, 0.5, 0.2937], ["Nb", "2c", 0.5, 0, 0.6511], ["Ge", "1a", 0, 0, 0.407], ["Si", "1b", 0.5, 0.5, 0.8848]], "relaxed_in": "r²SCAN", "starting_structure": "a calculated one from the Open Quantum Materials Database"}, "ground_state": {"method": "r²SCAN", "program": "dft", "energy_above_hull_meV_per_atom": 13, "magnetic_order": "ferromagnetic"}, "notes_on_the_results": {"notes": ["The free electrons' plasma energy is 3.44 eV (3.9 across c and 2.3 along c). The plasmon is given for light polarised across c, where the crystal conducts best. That polarisation's ε₁ first rises through zero at 0.91 eV, but with an ε₂ of 19 that is too damped to count as a plasmon. The lowest zero that is sharp, or has little loss, is the plasmon at 16.31 eV.", "Up to 8 eV, the mean ε₂ of the transitions between bands has local peaks of 23 at 2.6 eV and 9.5 at 7.1 eV. For light polarised across c, the ε₂ of the transitions between bands is already over 1 at 0.3 eV, the lowest energy that is looked at, so no onset is given. A clear window, in which it stays under 1 just above the plasmon, is looked for only where the plasmon lies under 5 eV.", "At 633 nm, depending on the polarisation, it reflects 47% across c and 51% along c, a contrast of 4 points.", "The absorption of a small sphere of it in water has no strong, clear peak between 0.5 and 5 eV, but rises to 55 μm² per μm³ by 5 eV. The sphere's plasmon needs ε₁ near −3.5 and a small ε₂.", "From 4.20 eV to 6.51 eV, ε₁ is negative for one polarisation and positive for another, and that is the widest of several such stretches. But to count as hyperbolic it has to be larger in size than ε₂ in both, and no such range is 0.05 eV wide. Within that stretch it comes nearest at 5.47 eV, where ε is −1.7 + 7.5i across c and 1.3 + 5.9i along c."]}, "run_times": {"this_property": ["r²SCAN single point with independent-particle optics (6 atoms, 784 k-points, 196-point k-mesh for the optics, 92 bands, k·p interpolation between the k-points, spin-polarised): 82 s on 4 vCPUs (AMD EPYC)."]}}